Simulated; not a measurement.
{"formula": "GaRhTaO6", "space_group": "P4_2nm", "property": "magnetic ordering temperature, exchange couplings and magnons", "method": {"name": "r²SCAN fit to collinear orders' energies, with a classical Monte Carlo", "program": "The DFT code and UppASD 6.0.2", "known_error": "On insulators in our tests, it came within a quarter of the measured ordering temperature for 8 of 17, and was mostly too high."}, "notes": ["These values belong to the calculated collinear order, which may well not be the real one, and another order would have others.", "The couplings are from the energies of collinear orders, with the relaxed crystal held. 14 runs were made, in cells of up to 36 atoms. The k-meshes have 50 to 100 points.", "The model leaves out anisotropy, which can hold a collinear order against a small gain.", "The Curie–Weiss temperature is much rougher than an ordering temperature, and can have the wrong sign where couplings compete.", "A coupling's neighbours are the number of such pairs that an atom of its first site has, on average.", "With the same couplings, quantum spins S would have mean-field and Curie–Weiss temperatures (S + 1)/S times as large as these classical ones.", "The values leave out spin–orbit coupling.", "The remaining notes are on the crystal's structure and ground state.", "The magnetic orders were compared without spin–orbit coupling, which is strong on Rh, and can change which is lowest.", "r²SCAN can choose the wrong magnetic order, or give one to a crystal that really has none."], "caution": "Some of these results are doubtful; see the notes after them.", "values": {"neel_temperature_K": null, "mean_field_temperature_K": null, "curie_weiss_temperature_K": -2.6, "model_keeps_the_order": false, "magnon_bandwidth_meV": null, "mean_spins_with_what_they_induce_μB": {"Rh": 1.0}, "chief_couplings": [{"pair": "Rh–Rh", "distance_Å": 4.61, "neighbours": 4, "spins": "opposed", "J_meV": -1.16}, {"pair": "Rh–Rh", "distance_Å": 5.6, "neighbours": 4, "spins": "opposed", "J_meV": 0.63}, {"pair": "Rh–Rh", "distance_Å": 5.6, "neighbours": 4, "spins": "parallel", "J_meV": 0.55}, {"pair": "Rh–Rh", "distance_Å": 6.51, "neighbours": 2, "spins": "parallel", "J_meV": -0.4}]}, "structure": {"cell": {"a": 4.605, "c": 9.118}, "sites": [["Ga", "2a", 0, 0, 0], ["Rh", "2a", 0, 0, 0.3331], ["Ta", "2a", 0, 0, 0.6615], ["O", "4c", 0.1948, 0.1948, 0.1665], ["O", "4c", 0.1981, 0.1981, 0.8322], ["O", "4c", 0.2012, 0.2012, 0.5035]], "relaxed_in": "r²SCAN", "starting_structure": "a calculated one from the Alexandria database"}, "ground_state": {"method": "r²SCAN", "program": "dft", "energy_above_hull_meV_per_atom": 79, "magnetic_order": "antiferromagnetic"}, "notes_on_the_results": {"notes": ["They are fitted to E = −Σ J e·e over pairs of unit vectors, so a positive J favours parallel spins. There are 5 couplings, out to 9.1 Å, which take in those of longer bonds. Of the couplings, 1 is too small to tell from none, and taken as none. The fit has no separate term for 3 bonds within that reach, the shortest at 6.51 Å, so their couplings are either missing or taken in by others. The fit misses the energies by 0.14 meV per spin, where those energies span 7.1 meV per spin. So large a misfit could hide weak couplings that matter, so the results are rough.", "All of one atom's couplings add up to: Rh +3.53 meV. In such a sum each counts as positive where it favours this order. In the model, parallel spins lie 2.1 meV per spin above this order, with the structure held.", "Cooled in UppASD, the model ends in another collinear order, 0.31 meV per spin below this order. That gain is 14.8% of the cooled state's energy. In that state the Rh–Rh pairs at 5.60 Å that are opposed in this order have a mean cosine of +1.00, and the Rh–Rh pairs at 5.60 Å that are parallel in this order have a mean cosine of −1.00.", "In a classical Monte Carlo (UppASD) the cooled state orders at 8.5 K, against 16 K in mean field. Since that state isn't the collinear order that was calculated, neither of its temperatures is given as a value.", "The remaining notes are on the crystal's structure and ground state.", "Without a U, the gap in r²SCAN of a compound with moments on an open d shell can be several times too narrow."]}, "run_times": {"this_property": ["r²SCAN single point, 12 runs (36 atoms, spin-polarised): from 15 s (50 k-points) to 40 s (60 k-points) on 16 vCPUs (AMD EPYC), summing to 4.9 min.", "r²SCAN single point, 2 runs (18 atoms, 100 k-points, spin-polarised): 24 to 31 s each on 4 vCPUs (AMD EPYC).", "UppASD, classical Heisenberg Monte Carlo temperature scan with the model's ground state (4 spins and 28 couplings per cell, supercells of some thousands of spins): 40 s on 16 vCPUs (AMD EPYC).", "Together these used 93 vCPU-minutes."]}}